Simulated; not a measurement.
{"formula": "MgCrO4", "space_group": "C2/m", "property": "surface energy and band edges", "of": {"face": "(0 1 0)", "termination": "2 O (out of 6 O), with Mg at 0.23 Å, Cr at 0.91 Å, 4 O (out of 6 O) at 1.80 Å and Mg2Cr2O4 at 3.14 Å beneath it as cut"}, "method": {"name": "r²SCAN on a slab, with HSE06 for the band edges that are marked so", "program": "dft", "known_error": "In our tests on ten faces, ionisation energies were on average 0.4 eV off in HSE06 and 0.8 in r²SCAN, and up to 1.1 and 1.7 too low (MgO), and seven faces' affinities 0.3 and 0.4 eV off on average, and up to 0.9 and 1.2; the surface energy is untested."}, "notes": ["The band edges are the crystal's own, and leave out the face's states in the gap.", "The cut isn't flat, but goes round some atoms.", "The cut breaks 12.3 Mg–O (2.10 to 2.15 Å) bonds per nm², for the two new faces together.", "The slab is bare and stoichiometric. A learned potential (PET-OMat) chose its cut and starting positions, from which r²SCAN relaxed it, with its middle held. A reconstruction may have been missed.", "The remaining notes are on the crystal's structure and ground state.", "A real form can lie above another if it is made at high pressure or temperature. DFT can also misrank two forms, as r²SCAN puts rutile above anatase, and hcp Co above bcc.", "In a chromate or an alkali metal's vanadate, the gap in r²SCAN can be too wide, as four were by 15 to 23% in our tests."], "values": {"surface_energy_J_per_m2": 0.5, "ionisation_energy_eV": 7.47, "electron_affinity_eV": 4.83, "ionisation_energy_hse06_eV": 8.24, "electron_affinity_hse06_eV": 4.46, "gap_at_face_eV": 2.5, "filled_surface_states_above_valence_top_eV": 0.14, "tensile_surface_stress_averaged_over_directions_N_per_m": 0.9, "outer_atoms_move_out_from_slab_middle_A": {"O": 0.07}}, "structure": {"cell": {"a": 9.92, "b": 9.125, "c": 6.743, "beta": 103.89}, "sites": [["Mg", "4g", 0, 0.1806, 0], ["Mg", "4i", 0.2043, 0, 0.3641], ["Cr", "4h", 0, 0.2551, 0.5], ["Cr", "4i", 0.2754, 0, 0.9108], ["O", "4i", 0.143, 0, 0.0373], ["O", "4i", 0.2135, 0, 0.6667], ["O", "8j", 0.0441, 0.1556, 0.3167], ["O", "8j", 0.133, 0.3533, 0.6038], ["O", "8j", 0.136, 0.3524, 0.0233]], "relaxed_in": "r²SCAN", "starting_structure": "a calculated one from the Materials Project", "slab": {"atoms": 120, "thickness_A": 22.8, "surface_cell": {"a": 6.74, "b": 9.92, "gamma": 76.1}}}, "ground_state": {"method": "r²SCAN", "program": "dft", "energy_above_hull_meV_per_atom": 14, "magnetic_order": "none"}, "notes_on_the_results": {"notes": ["The remaining notes are on the crystal's structure and ground state.", "The crystal lies 14 meV per atom above another structure of this formula, one from the Materials Project in space group Cmcm."]}, "run_times": {"this_property": ["The learned potential PET-OMat, first guess at the structure, which DFT may not use (24 atoms): 10 s on 4 vCPUs (Intel Xeon).", "The learned potential PET-OMat, screening and relaxations of candidate slabs, 4 runs: from 2.1 min (at most 128 atoms, 1 face) to 14 min (at most 128 atoms, 12 faces) on 16 vCPUs, summing to 27 min.", "r²SCAN relaxation in a fixed cell, 3 runs (cell with vacuum): from 3 s (48 atoms, 9 k-points, 4 steps) to 4 s (48 atoms, 9 k-points, 6 steps) on one H100 GPU, summing to 11 s.", "r²SCAN relaxation in a fixed cell (48 atoms, 9 k-points, cell with vacuum, 5 steps): 58 s on 4 vCPUs (AMD EPYC 9R45).", "r²SCAN single point, 6 runs: from 16 s (24 atoms, 36 k-points) to 66 s (48 atoms, 9 k-points, cell with vacuum) on 4 vCPUs, summing to 3.8 min.", "r²SCAN single point (72 atoms, 9 k-points, cell with vacuum): 3 s on one H100 GPU.", "r²SCAN relaxation in a fixed cell, 4 runs (cell with vacuum): from 17 s (72 atoms, 9 k-points, 4 steps) to 34 s (72 atoms, 9 k-points, 5 steps) on 16 vCPUs, summing to 99 s.", "r²SCAN single point, 6 runs (cell with vacuum): from 10 s (72 atoms, 4 k-points) to 50 s (120 atoms, 9 k-points) on 16 vCPUs, summing to 1.9 min.", "r²SCAN single point, 3 runs (48 atoms, 4 k-points, cell with vacuum): 35 to 47 s each on 4 vCPUs (Intel Xeon), summing to 2.1 min.", "r²SCAN single point with band energies, 4 runs (9 k-points, cell with vacuum): from 50 s (72 atoms, bands at 13 k-points) to 2.5 min (120 atoms, bands at 17 k-points) on 16 vCPUs (Intel Xeon), summing to 6.2 min.", "r²SCAN single point with band energies, 2 runs (24 atoms, bands at 1 k-point): 9 s (3×3×3 k-mesh) and 12 s (45 k-points) on 4 vCPUs (Intel Xeon).", "HSE06 single point with band energies (24 atoms, 45 k-points, bands at 4 k-points): 65 s on 16 vCPUs (Intel Xeon).", "HSE06 single point, 4 runs (4 k-points, cell with vacuum): from 20 s to 96 s (both of those: 48 atoms) on 16 vCPUs, summing to 3.6 min.", "Together these used 12 vCPU-hours and 14 s of an H100.", "These runs were for 4 cuts of its faces together."]}}